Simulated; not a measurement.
{"formula": "AuSn5Se4", "space_group": "I4/mmm", "property": "electric field gradients and quadrupole couplings", "method": {"name": "r²SCAN+rVV10", "program": "dft", "known_error": "In our tests on 74 crystals, 83 quadrupole couplings of various elements lay typically 10% from the measured ones, and within 25% four times in five, though small ones can be far off."}, "notes": ["Spin–orbit coupling is left out, which can move the gradients at and beside Au and Sn. In our tests it moved some heavy elements' by next to nothing, and Bi's in Bi₂Se₃ by over half."], "caution": "Some of these results are doubtful; see the notes after them.", "structure": {"cell": {"a": 4.171, "c": 29.447}, "sites": [["Au", "2a", 0, 0, 0], ["Sn", "2b", 0, 0, 0.5], ["Sn", "4e", 0, 0, 0.0952], ["Sn", "4e", 0, 0, 0.2999], ["Se", "4e", 0, 0, 0.196], ["Se", "4e", 0, 0, 0.3983]], "relaxed_in": "r²SCAN+rVV10", "starting_structure": "a calculated one from the Alexandria database"}, "values": {"sites": null}, "ground_state": {"method": "r²SCAN+rVV10", "program": "dft", "energy_above_hull_meV_per_atom": 57, "magnetic_order": "none"}, "notes_on_the_results": {"notes": ["The gradients are for atoms at rest. Vzz is the tensor's principal value of largest size, in 10²¹ V/m², and η its asymmetry. C_Q is the size of eQVzz/h, for ¹⁹⁷Au, which has spin 3/2 and Q = +547 mb (Stone, IAEA, INDC(NDS)-0833, 2021). A site's number counts its element's sites in the structure's order. None is given as a value, since a gradient at Au didn't settle.", "The gradient at Au didn't settle, since its Vzz of about −2.97 changes by 1.28 on a coarser mesh of k-points.", "Vzz at other sites: Sn1 +20.3, Sn2 −14.8, Sn3 −1.50, Se1 +2.84, Se2 −0.88.", "At another element's site that isn't called unsure, a coarser mesh of k-points may change the gradient by up to a quarter, or by 0.04 × 10²¹ V/m² where it is small."]}, "run_times": {"this_property": ["r²SCAN+rVV10 single point with electric field gradients, 2 runs (10 atoms, 800 eV cutoff): 29 s (675 k-points) and 49 s (1,600 k-points) on 16 vCPUs (AMD EPYC)."]}}